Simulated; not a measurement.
{"series": "Ions by the loss of O from WO(OMe)ₙ, in the gas", "what_changes": "the number of OMe ligands, n", "about": "These values are gathered from the members' own records, and the series may have further members that aren't given here. A pair of members is compared in the methods that have both. The methods disagree on it if two put it in opposite orders, each by more than any stated margin, and it's otherwise too close to tell if one is within that margin. Signs are counted likewise. A percentage is null where the mean size is within the margin. Agreement between methods doesn't show that they're right.", "quantities": [{"quantity": "the threshold at 0 K of dissociative attachment, with the electron on what is lost, in eV", "methods_and_checks": ["A threshold is the least energy that an electron has to bring for the parts at rest, with no barrier or resonance calculated, and a negative one means that the step gives out energy. Single points in PySCF, in a triple-zeta basis with diffuse functions (quadruple zeta for CCSD(T)), on ωB97X-D3(BJ) structures, with a shared spin–orbit shift and, unless the value is vertical, zero-point energy. A member may never have been made. Each ion has the lowest form that any start reached. Other isomers weren't searched for, and may lie lower. Thresholds of attachment aren't checked against measurements."], "members": [{"member": "e⁻ + WO → W + O⁻", "note": "The methods disagree on the spin of WO: the singlet is lower in r²SCAN-D4, by up to 0.03 eV. The relaxed WO is taken as the triplet in every method. CCSD(T) is unsure, since its triples move it by 0.64 eV for this value. Its own record has more doubts.", "ωB97M-V": 5.84, "PBE0-D3(BJ)": 5.44, "r²SCAN-D4": 5.44, "B2GP-PLYP-D3(BJ)": 6.26, "CCSD(T)": 6.01}, {"member": "e⁻ + WO(OMe) → W(OMe) + O⁻", "note": "The methods disagree on the spin of W(OMe): the sextet is lower in PBE0-D3(BJ) and r²SCAN-D4, by up to 0.33 eV. The relaxed W(OMe) is taken as the quartet in every method.", "ωB97M-V": 6.0, "PBE0-D3(BJ)": 6.39, "r²SCAN-D4": 6.66, "B2GP-PLYP-D3(BJ)": 6.46, "CCSD(T)": 6.29}, {"member": "e⁻ + WO(OMe)2 → W(OMe)2 + O⁻", "note": "The methods disagree on the spin of W(OMe)2: the singlet is lower in r²SCAN-D4, by up to 0.12 eV. The relaxed W(OMe)2 is taken as the triplet in every method.", "ωB97M-V": 5.75, "PBE0-D3(BJ)": 5.96, "r²SCAN-D4": 6.33, "B2GP-PLYP-D3(BJ)": 6.19, "CCSD(T)": 6.07}], "agreement": {"margin": 0.05, "all methods": {"on_each_member's_sign": {"agree": 3, "disagree": 0}, "on_each_pair's_order": {"agree": 2, "disagree": 1}}, "PBE0-D3(BJ) against ωB97M-V": {"on_each_member's_sign": {"agree": 3, "disagree": 0}, "on_each_pair's_order": {"agree": 2, "disagree": 1}, "mean_difference": 0.0667, "mean_absolute_difference_as_percent_of_the_mean_size": 5.7, "mean_absolute_difference_in_changes_between_members_as_percent_of_their_mean_size": 316.0}, "r²SCAN-D4 against ωB97M-V": {"on_each_member's_sign": {"agree": 3, "disagree": 0}, "on_each_pair's_order": {"agree": 2, "disagree": 1}, "mean_difference": 0.28, "mean_absolute_difference_as_percent_of_the_mean_size": 9.3, "mean_absolute_difference_in_changes_between_members_as_percent_of_their_mean_size": 424.0}, "B2GP-PLYP-D3(BJ) against ωB97M-V": {"on_each_member's_sign": {"agree": 3, "disagree": 0}, "on_each_pair's_order": {"agree": 3, "disagree": 0}, "mean_difference": 0.44, "mean_absolute_difference_as_percent_of_the_mean_size": 7.5, "mean_absolute_difference_in_changes_between_members_as_percent_of_their_mean_size": 16.0}, "CCSD(T) against ωB97M-V": {"on_each_member's_sign": {"agree": 3, "disagree": 0}, "on_each_pair's_order": {"agree": 2, "disagree": 1}, "mean_difference": 0.26, "mean_absolute_difference_as_percent_of_the_mean_size": 4.4, "mean_absolute_difference_in_changes_between_members_as_percent_of_their_mean_size": 60.0}}}, {"quantity": "the threshold at 0 K of dissociative ionisation, in eV", "methods_and_checks": ["A threshold is the least energy that an electron has to bring for the parts at rest, with no barrier or resonance calculated, and a negative one means that the step gives out energy. Single points in PySCF, in a triple-zeta basis with diffuse functions (quadruple zeta for CCSD(T)), on ωB97X-D3(BJ) structures, with a shared spin–orbit shift and, unless the value is vertical, zero-point energy. A member may never have been made. Each ion has the lowest form that any start reached. Other isomers weren't searched for, and may lie lower. The check that follows covers only the members that are marked as within it. On 16 measured thresholds of dissociative ionisation (of halomethanes, three hydrides and three carbonyls), ωB97M-V is off by a mean of 0.25 eV (2.1%), which passes the limit of 3% that was set beforehand, as do its trends."], "members": [{"member": "e⁻ + WO → W⁺ + O + 2 e⁻", "note": "The methods disagree on the spin of WO: the singlet is lower in r²SCAN-D4, by up to 0.03 eV. The relaxed WO is taken as the triplet in every method. CCSD(T) is unsure, since its triples move it by 0.89 eV for this value. Its own record has more doubts.", "ωB97M-V": 14.89, "PBE0-D3(BJ)": 14.62, "r²SCAN-D4": 14.85, "B2GP-PLYP-D3(BJ)": 15.16, "CCSD(T)": 15.04}, {"member": "e⁻ + WO(OMe) → W(OMe)⁺ + O + 2 e⁻", "ωB97M-V": 14.66, "PBE0-D3(BJ)": 14.57, "r²SCAN-D4": 14.83, "B2GP-PLYP-D3(BJ)": 14.84, "CCSD(T)": 14.79}, {"member": "e⁻ + WO(OMe)2 → W(OMe)2⁺ + O + 2 e⁻", "note": "CCSD(T) is unsure, since its triples move it by 0.60 eV for this value.", "ωB97M-V": 13.98, "PBE0-D3(BJ)": 13.67, "r²SCAN-D4": 13.93, "B2GP-PLYP-D3(BJ)": 14.08, "CCSD(T)": 13.99}], "agreement": {"margin": 0.05, "all methods": {"on_each_member's_sign": {"agree": 3, "disagree": 0}, "on_each_pair's_order": {"agree": 2, "disagree": 0, "too_close_to_tell": 1}}, "PBE0-D3(BJ) against ωB97M-V": {"on_each_member's_sign": {"agree": 3, "disagree": 0}, "on_each_pair's_order": {"agree": 2, "disagree": 0, "too_close_to_tell": 1}, "mean_difference": -0.223, "mean_absolute_difference_as_percent_of_the_mean_size": 1.5, "mean_absolute_difference_in_changes_between_members_as_percent_of_their_mean_size": 24.2}, "r²SCAN-D4 against ωB97M-V": {"on_each_member's_sign": {"agree": 3, "disagree": 0}, "on_each_pair's_order": {"agree": 2, "disagree": 0, "too_close_to_tell": 1}, "mean_difference": 0.0267, "mean_absolute_difference_as_percent_of_the_mean_size": 0.6, "mean_absolute_difference_in_changes_between_members_as_percent_of_their_mean_size": 24.2}, "B2GP-PLYP-D3(BJ) against ωB97M-V": {"on_each_member's_sign": {"agree": 3, "disagree": 0}, "on_each_pair's_order": {"agree": 3, "disagree": 0}, "mean_difference": 0.183, "mean_absolute_difference_as_percent_of_the_mean_size": 1.3, "mean_absolute_difference_in_changes_between_members_as_percent_of_their_mean_size": 18.7}, "CCSD(T) against ωB97M-V": {"on_each_member's_sign": {"agree": 3, "disagree": 0}, "on_each_pair's_order": {"agree": 3, "disagree": 0}, "mean_difference": 0.0967, "mean_absolute_difference_as_percent_of_the_mean_size": 0.7, "mean_absolute_difference_in_changes_between_members_as_percent_of_their_mean_size": 15.4}}}, {"quantity": "the threshold at 0 K of dissociative attachment, with the electron on what remains, in eV", "methods_and_checks": ["A threshold is the least energy that an electron has to bring for the parts at rest, with no barrier or resonance calculated, and a negative one means that the step gives out energy. Single points in PySCF, in a triple-zeta basis with diffuse functions (quadruple zeta for CCSD(T)), on ωB97X-D3(BJ) structures, with a shared spin–orbit shift and, unless the value is vertical, zero-point energy. A member may never have been made. Each ion has the lowest form that any start reached. Other isomers weren't searched for, and may lie lower. Thresholds of attachment aren't checked against measurements."], "members": [{"member": "e⁻ + WO → W⁻ + O", "note": "The methods disagree on the spin of WO: the singlet is lower in r²SCAN-D4, by up to 0.03 eV. The relaxed WO is taken as the triplet in every method. The spin–orbit shift, which is only rough for a transition metal's ions, is 0.15 eV for this value.", "ωB97M-V": 6.25, "PBE0-D3(BJ)": 6.05, "r²SCAN-D4": 6.23, "B2GP-PLYP-D3(BJ)": 6.62, "CCSD(T)": 6.31}, {"member": "e⁻ + WO(OMe) → W(OMe)⁻ + O", "ωB97M-V": 6.73, "PBE0-D3(BJ)": 6.93, "r²SCAN-D4": 7.26, "B2GP-PLYP-D3(BJ)": 7.19, "CCSD(T)": 6.88}, {"member": "e⁻ + WO(OMe)2 → W(OMe)2⁻ + O", "ωB97M-V": 7.23, "PBE0-D3(BJ)": 7.26, "r²SCAN-D4": 7.7, "B2GP-PLYP-D3(BJ)": 7.67, "CCSD(T)": 7.39}], "agreement": {"margin": 0.05, "all methods": {"on_each_member's_sign": {"agree": 3, "disagree": 0}, "on_each_pair's_order": {"agree": 3, "disagree": 0}}, "PBE0-D3(BJ) against ωB97M-V": {"on_each_member's_sign": {"agree": 3, "disagree": 0}, "on_each_pair's_order": {"agree": 3, "disagree": 0}, "mean_difference": 0.01, "mean_absolute_difference_as_percent_of_the_mean_size": 2.1, "mean_absolute_difference_in_changes_between_members_as_percent_of_their_mean_size": 40.8}, "r²SCAN-D4 against ωB97M-V": {"on_each_member's_sign": {"agree": 3, "disagree": 0}, "on_each_pair's_order": {"agree": 3, "disagree": 0}, "mean_difference": 0.327, "mean_absolute_difference_as_percent_of_the_mean_size": 5.0, "mean_absolute_difference_in_changes_between_members_as_percent_of_their_mean_size": 56.1}, "B2GP-PLYP-D3(BJ) against ωB97M-V": {"on_each_member's_sign": {"agree": 3, "disagree": 0}, "on_each_pair's_order": {"agree": 3, "disagree": 0}, "mean_difference": 0.423, "mean_absolute_difference_as_percent_of_the_mean_size": 6.3, "mean_absolute_difference_in_changes_between_members_as_percent_of_their_mean_size": 9.2}, "CCSD(T) against ωB97M-V": {"on_each_member's_sign": {"agree": 3, "disagree": 0}, "on_each_pair's_order": {"agree": 3, "disagree": 0}, "mean_difference": 0.123, "mean_absolute_difference_as_percent_of_the_mean_size": 1.8, "mean_absolute_difference_in_changes_between_members_as_percent_of_their_mean_size": 10.2}}}]}